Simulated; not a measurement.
{"formula": "CaLaPtZn", "space_group": "Amm2", "property": "phonon-limited electrical resistivity", "method": {"name": "Harmonic phonons and their coupling to the electrons by linear response in PBEsol, with spin–orbit coupling, and then the Boltzmann equation, whose result our own script scales to the converged plasma energy", "program": "dft", "known_error": "In our tests on 16 heavy metals it gave 0.6 to 1.3 times the measured resistivities, and typically 0.85 times."}, "notes": ["The mesh of phonons stands for a supercell 11 Å wide. The electrons' smearing of 0.4 eV, with which the phonons were calculated, can hide a weak charge-density wave. For the sums over the Fermi surface, the phonons and their coupling were interpolated onto a much denser mesh.", "The resistivity that is given without an axis is the inverse of the conductivity's mean over directions, the mean free path is a mean too, and the plasma energy a root mean square.", "In our tests on 19 superconductors, which were without spin–orbit coupling, λ in PBEsol missed the value inferred from experiment by a factor of 1.4 on average.", "It's in PBEsol since we don't run r²SCAN's linear response with spin–orbit coupling."], "caution": "Some of these results are doubtful; see the notes after them.", "structure": {"cell": {"a": 4.216, "b": 4.14, "c": 11.612}, "sites": [["Ca", "2a", 0, 0, 0], ["La", "2b", 0.5, 0, 0.2808], ["Pt", "2a", 0, 0, 0.7212], ["Zn", "2b", 0.5, 0, 0.5735]], "relaxed_in": "r²SCAN", "starting_structure": "a calculated one from the Alexandria database"}, "values": {"resistivity_300K_microohm_cm": 48, "resistivity_by_axis_300K_microohm_cm": {"a": 45, "b": 49, "c": 51}, "resistivity_rise_300K_percent_per_K": 0.34, "resistivity_77K_microohm_cm": 10, "resistivity_of_8nm_wire_along_best_of_three_axes_300K_microohm_cm": 71, "current_weighted_mean_free_path_300K_nm": 5.6, "drude_lifetime_300K_fs": 11, "electronic_thermal_conductivity_by_wiedemann_franz_300K_W_per_m_K": 15, "plasma_energy_eV": 3.0, "plasma_energy_by_axis_eV": {"a": 3.2, "b": 2.9, "c": 2.9}, "root_mean_square_fermi_speed_1e6_m_per_s": 0.36, "states_of_both_spins_at_fermi_level_per_eV_per_atom": 0.65, "electron_phonon_coupling_lambda": 0.57, "transport_electron_phonon_coupling": 0.48, "phonon_energy_below_which_half_of_the_transport_coupling_lies_meV": 8.8, "phonon_energy_below_which_half_of_the_resistivity_at_77K_lies_meV": 7.6}, "ground_state": {"method": "r²SCAN", "program": "dft", "energy_above_hull_meV_per_atom": 16, "magnetic_order": "none"}, "notes_on_the_results": {"notes": ["The values aren't for the structure given, but for the one to which it relaxes again in PBEsol without spin–orbit coupling, where its volume is 3.6% smaller.", "In μΩ cm, the resistivity is 1207 times the transport coupling, λ_tr, over the square of the plasma energy in eV, times 0.98 for how fully 300 K excites the phonons, and times 0.78 for the rest: the current favours the states that scatter least, and the bands change within kT of the Fermi level. The rise with temperature and the value at 77 K are by Ziman's formula, which at 77 K lay 10 to 80% above the full Boltzmann equation in our tests.", "The wire is a square one along a, the best of three directions at right angles, whose walls scatter every electron diffusely. Wires in other directions may differ: in our two tests on cubic metals, they gave up to 7% more in NiAl, and about twice as much in ReO₃.", "The mean free path isn't scaled to the converged plasma energy, and its convergence with the mesh for the Fermi surface wasn't checked. With an eighth of the points on the mesh for the Fermi surface, the resistivity comes out within 1%, and the wire's differs by under 1%. The density of states on the mesh for the Fermi surface is 9% above the converged one, so λ is probably about as much too high. The figure that is given for the states at the Fermi level is the converged one, and not the mesh's. There were 2 runs, in which the phonons' mesh, the k-points and the Fermi surface's mesh stood for supercells of the following widths. At 11, 34 and 91 Å, the Fermi surface wasn't well resolved, and λ was 0.57. The run at 11, 34 and 137 Å gave this result. The phonons' own mesh wasn't refined. The phonons were calculated directly at none of the wavevectors that would double the primitive cell, so an instability there could be missed."]}, "run_times": {"this_property": ["PBEsol single point (4 atoms, 120 k-points): 6 s on 4 vCPUs (Intel Xeon).", "PBEsol relaxation (4 atoms, 420 k-points, 5 steps): 18 s on 4 vCPUs (Intel Xeon).", "PBEsol relaxation (4 atoms, 2,112 k-points, 5 steps): 24 s on 16 vCPUs (Intel Xeon).", "PBEsol+SOC DFPT electron–phonon coupling with its ground state, Boltzmann resistivity and Eliashberg equations, 2 runs (4 atoms, 405 k-points, 15-point q-mesh): 84 min (7,680-point fine k- and q-mesh) and 99 min (25,920-point fine k- and q-mesh) on 60 vCPUs (Intel Xeon).", "Together these used 184 vCPU-hours."]}}